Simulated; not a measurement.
{"formula": "Li6NiF8", "space_group": "Fm-3m", "property": "electric field gradients and quadrupole couplings", "method": {"name": "r²SCAN+U (U = 2.4 eV on Ni)", "program": "dft", "known_error": "In our tests on 74 crystals, none a known magnet or with a U, 83 quadrupole couplings lay typically 10% from the measured ones, but small ones can be far off, and in four salts with nearly degenerate d orbitals Fe's Mössbauer splittings were mostly 1.6 to 3 times too large."}, "notes": ["The gradients are for atoms at rest. Vzz is the tensor's principal value of largest size. A coupling is the size of eQVzz/h, for the isotope's tabulated quadrupole moment Q (Stone, IAEA, INDC(NDS)-0833, 2021). A site's number counts its element's sites in the structure's order.", "The gradients are those of the magnetic state, whose order, uneven filling of the orbitals or slight distortion can give a site a gradient or an asymmetry that the structure's symmetry forbids. Where it makes a site's atoms differ, the largest is given. An NQR line leaves out the hyperfine field of that order, which would split it.", "The remaining notes are on the crystal's structure and ground state.", "In our tests on five chlorides and bromides, the gap in r²SCAN with a U was up to 1.5 eV too narrow. We have tested no fluoride, whose gap may be several eV too narrow.", "r²SCAN+U can choose the wrong magnetic order, or give one to a crystal that really has none."], "caution": "Some of these results are doubtful; see the notes after them.", "structure": {"cell": {"a": 8.132}, "sites": [["Li", "24d", 0, 0.25, 0.25], ["Ni", "4a", 0, 0, 0], ["F", "8c", 0.25, 0.25, 0.25], ["F", "24e", 0.2423, 0, 0]], "relaxed_in": "r²SCAN+U (U = 2.4 eV on Ni)", "starting_structure": "a calculated one from the Alexandria database"}, "values": {"sites": {"Li": {"Vzz_1e21_V_per_m2": 0.051, "asymmetry": 0.83, "Vzz_axis": "along ⟨110⟩", "isotope": "7Li", "quadrupole_coupling_size_MHz": 0.049, "highest_NQR_line_MHz": 0.027}, "Ni": {"Vzz_1e21_V_per_m2": 0.0}, "F1": {"Vzz_1e21_V_per_m2": 0.0}, "F2": {"Vzz_1e21_V_per_m2": 2.96, "asymmetry": 0.0}}}, "ground_state": {"method": "r²SCAN+U", "program": "dft", "energy_above_hull_meV_per_atom": 30, "magnetic_order": "antiferromagnetic"}, "notes_on_the_results": {"notes": ["Where the asymmetry is near 1, Vzz's sign and axis say little."]}, "run_times": {"this_property": ["r²SCAN+U single point with electric field gradients (30 atoms, 216 k-points, spin-polarised): 20 s on 16 vCPUs (AMD EPYC)."]}}